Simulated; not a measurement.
{"material": "amorphous N₅₂Si₄₈ at 2.982 g/cm³", "nominal_atomic_percent": {"N": 52.0, "Si": 48.0}, "how_its_cells_were_made": "Learned potentials (NEPs) cooled 6 melts of about 100 atoms (starting temperature 4300 to 4800 K) at 7.7 to 480 K/ps, at the stated density. Of several coolings of each, the amorphous one of lowest energy was annealed by the learned potential PET-MAD. The amorphous ones were 6 from NEP89. VASP, in r²SCAN+rVV10 without spin, then relaxed each glass's atoms at 0 K. Springs hindered gas molecules from forming while it was hot. The density is an input. So fast a quench leaves far more dangling bonds than a real film has, and the composition may really crystallise or unmix.", "cell": "Number 1 of 6. One cell's values scatter about the glass's.", "atoms_in_the_cell": {"N": 52, "Si": 48}, "structure": {"method": "A learned potential's quench, last relaxed in r²SCAN+rVV10 by our DFT code.", "cubic_cell_side_angstrom": 10.496, "positions_angstrom": {"N": [[4.34, 8.53, 6.17], [8.17, 9.29, 9.31], [7.74, 7.13, 2.92], [6.13, 1.24, 2.94], [5.07, 1.38, 5.49], [9.34, 4.23, 8.8], [6.89, 1.04, 0.11], [8.25, 9.57, 3.93], [9.72, 5.21, 3.48], [5.09, 3.05, 1.36], [9.23, 10.12, 1.33], [5.42, 9.23, 3.85], [7.35, 7.91, 5.79], [4.31, 1.1, 8.36], [6.59, 10.22, 7.2], [7.09, 5.08, 6.78], [1.52, 10.07, 0.94], [4.06, 3.77, 3.97], [2.31, 8.65, 4.24], [0.5, 0.37, 3.4], [8.65, 1.36, 8.57], [7.04, 3.24, 4.83], [6.83, 8.81, 1.33], [9.26, 5.37, 0.89], [0.6, 10.48, 8.51], [7.59, 6.66, 10.08], [3.16, 5.01, 1.82], [4.26, 0.43, 0.88], [10.41, 3.02, 1.97], [0.68, 2.97, 4.69], [6.46, 2.5, 7.79], [6.26, 7.43, 7.88], [10.29, 7.83, 10.26], [9.67, 4.7, 6.07], [0.73, 1.94, 9.96], [8.88, 1.62, 3.55], [4.22, 6.7, 3.68], [7.62, 3.65, 2.26], [3.3, 0.47, 3.49], [1.41, 8.23, 6.66], [2.92, 7.62, 8.83], [1.27, 5.23, 7.94], [1.47, 0.47, 5.92], [9.97, 7.67, 4.82], [9.1, 6.82, 7.84], [7.13, 3.8, 10.16], [0.03, 7.64, 2.2], [2.42, 2.28, 1.77], [1.64, 5.83, 4.71], [5.83, 5.83, 1.38], [9.38, 9.74, 6.67], [3.57, 7.66, 1.08]], "Si": [[5.0, 0.43, 4.0], [8.07, 4.21, 5.75], [10.35, 1.67, 8.48], [9.42, 6.95, 3.34], [8.4, 4.92, 9.95], [0.65, 9.78, 6.97], [9.29, 0.06, 3.02], [1.57, 0.37, 9.86], [3.43, 5.38, 4.48], [9.23, 4.24, 2.15], [4.53, 4.88, 8.95], [5.2, 3.11, 5.17], [7.33, 2.25, 9.31], [7.54, 6.71, 7.03], [4.2, 6.42, 1.94], [8.89, 7.74, 9.3], [5.83, 6.84, 9.4], [2.31, 3.81, 7.32], [8.77, 8.78, 5.38], [7.75, 9.98, 0.37], [0.11, 6.51, 0.89], [0.05, 2.07, 3.39], [0.1, 9.03, 1.09], [8.23, 10.3, 7.9], [4.06, 8.26, 4.4], [10.04, 5.28, 7.73], [5.57, 1.12, 7.17], [6.01, 8.65, 6.7], [6.35, 4.15, 1.2], [3.85, 0.05, 9.68], [3.74, 5.53, 6.67], [3.66, 3.42, 2.26], [0.31, 4.69, 4.72], [3.51, 2.65, 9.01], [5.74, 4.02, 7.24], [1.15, 2.98, 0.76], [1.91, 5.16, 0.62], [1.2, 7.54, 5.05], [6.97, 8.75, 3.12], [2.8, 0.56, 1.8], [1.01, 2.16, 6.28], [2.4, 5.96, 9.06], [5.61, 1.39, 1.25], [4.04, 8.2, 10.07], [1.9, 10.36, 4.33], [7.4, 2.37, 3.38], [7.1, 7.04, 1.3], [3.03, 7.74, 7.12]]}}, "density": {"method": "It's an input.", "g_per_cm3": 2.98}, "pressure": {"method": "The static pressure at that density, in r²SCAN+rVV10 by our DFT code.", "known_error": "It was within 1.5 GPa of VASP's in 19 films. It depends on the quench, and isn't a prediction of a deposited film's stress.", "gpa": -1.7}, "thermal_conductivity": {"method": "Calculated by the harmonic theory of Allen and Feldman, in r²SCAN+rVV10 without spin, by our plane-wave PAW DFT code. That relaxed the cell's atoms again at its volume, to 0.003 eV/Å, and found its force constants by perturbation theory, at 500 eV and the k-point (¼, ¼, ¼). They were interpolated to 4×4×4 wavevectors, with the long-ranged forces of the Born charges. A mode's diffusivity sums its couplings to the others by the heat flux, and we gave that sum's delta function a Gaussian's standard deviation of 1.7 meV, which is four spacings of the lower half of the modes. The modes have Bose–Einstein statistics, and the structure is frozen at every temperature. Anharmonicity, the long free paths of sound waves, any electrons' heat and a film's interfaces are left out.", "known_error": "It failed its check, and can read far too low. For 17 films of silicon nitride, silicon and carbon at room temperature, it gave a median 0.7 of the measured value, and 0.4 to 1.0 for eight in ten. It told them apart no better than one constant does. Hydrogenated silicon came out at a third of the measured value, and a bulk diamond-like carbon at under a tenth. Three carbon films read 0.8 to 1.5 at room temperature, and 0.4 to 0.9 at 100 K.", "cautions": ["Some of these results are doubtful; see the notes after them."], "at_300_k_w_per_m_k": 1.36, "along_x_y_and_z_at_300_k_w_per_m_k": [1.3, 1.4, 1.36], "by_temperature_w_per_m_k": {"100 K": 0.516, "150 K": 0.826, "200 K": 1.06, "250 K": 1.23, "300 K": 1.36, "400 K": 1.52, "500 K": 1.62, "600 K": 1.68}, "notes_on_the_results": {"cautions": ["In this cell, halving or doubling the Gaussian changes the value at 100 K by 21%."]}}, "dielectric_response": {"method": "Perturbation theory in r²SCAN+rVV10 by our DFT code, on a shifted 2×2×2 mesh, with the ions' part from the harmonic modes at Γ. One soft mode can dominate that part in a cell.", "known_error": "These weren't checked against measurements, and defect levels in a quenched cell's gap can inflate them. In 16 cells the electronic constant was a median 7% above that of a method in VASP, and the static one 11%.", "electronic_dielectric_constant": 5.5, "static_dielectric_constant": 10.1, "mean_born_charges_e": {"N": -2.66, "Si": 2.88}}, "run_times": ["r²SCAN+rVV10 relaxation, perturbation theory with a field and Allen–Feldman sums in our DFT code (100 atoms): 568 s on 16 vCPUs (AMD EPYC)."]}